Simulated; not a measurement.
{"material": "amorphous SiO₂/largely crystalline HfO₂ with an oxide layer of 50% Sc and 50% Zr", "family": "dipole layers between amorphous silica and largely crystalline hafnia", "design": {"dopant": "Sc", "codopant": "Zr", "share": 50}, "added_cations_1e14_per_cm2": {"Sc": 3.63, "Zr": 3.63}, "method": "Learned potentials made this structure. NEP89 quenched the two films, and PET-MAD relaxed them, and then, with every mass set to 25 u, melted the middle of the stack at 5000 K, held it at 3200 K for 4.5 ps, cooled it to 1400 K in 9 ps and then to 100 K, and relaxed it. r²SCAN at 500 eV (PAW, Γ point, dipole correction) then relaxed it for up to 12 steps, towards 0.12 eV/Å. Atoms tagged 0 stayed where the potentials put them, and those tagged 2 moved as one body. The undoped stacks' and crystalline oxides' values were calculated beforehand in the DFT code, with the same PAW files. A threshold shift is the vacuum step of a blank, which is the same stack with a layer of HfO₂, less this stack's.", "check_against_measurements": "This method missed its check: for six elements, differences between mean shifts were 0.32 V off, where 0.25 was allowed and predicting no change gives 0.44. That supports a large change's direction, and not its size. The other quantities are unchecked. Measured with Sc alone, in other stacks: −0.05 V for a whole film of its oxide, with fixed charge taken out (Adachi et al., ECS Transactions 11(4), 157, 2007). No measured shift was compared for Zr.", "limits": "There is no silicon channel, gate metal or fixed charge, and the layer was put at the interface by hand. The potentials have no explicit long-range electrostatics. PET-MAD's energies favour large dipoles more than r²SCAN's do, so it probably exaggerates differences between layers. The slab's free faces can set its gap. The melt's height is fixed by an assumed volume for each oxide, which the added thickness mostly repeats.", "note": "This is one small glass. Its step scatters from glass to glass by 0.6 to 1.2 V, depending on the layer, so only the mean of many is a prediction. A state's shares are as the DFT code divides it among the atoms, and another division would give other shares.", "zero_of_the_shifts": "The blank only adds HfO₂ to HfO₂, which should shift nothing, yet its vacuum step lies 0.26 ± 0.05 V from that of the stack with no layer, for an unknown cause. So the zero of these shifts is unsure by about that much, and those from the blank were mostly more negative than the measured ones. This layer's mean shift is negative from the blank and positive from the stack with no layer, so the calculation doesn't show which way it moves a threshold.", "threshold_shift_of_all_cells_V": {"mean": -0.01, "standard_error": 0.059, "cells": 127, "mean_from_the_stack_with_no_layer": 0.251}, "r2SCAN": {"vacuum_step_hafnia_less_silica_eV": -0.985, "slab_gap_eV": 4.49, "highest_filled_state_shares": {"O": 0.95, "Si": 0.0, "Hf": 0.04, "Zr": 0.0, "Sc": 0.0}, "lowest_empty_state_shares": {"O": 0.4, "Si": 0.0, "Hf": 0.35, "Zr": 0.18, "Sc": 0.07}, "threshold_shift_V": -0.623, "largest_force_left_eV_per_angstrom": 0.1, "dopants": {"Sc": {"effective_coordination_number": 4.66, "oxygen_bond_angstrom": 2.052, "share_of_its_oxygens_on_Si": 0.35, "share_of_its_oxygens_on_Hf": 0.47}, "Zr": {"effective_coordination_number": 4.9, "oxygen_bond_angstrom": 2.063, "share_of_its_oxygens_on_Si": 0.1, "share_of_its_oxygens_on_Hf": 0.76}}, "Si_O_Si_bridges": 45, "oxygens_on_one_Si": 6, "O_O_bonds": 0}, "structure_from_the_learned_potentials": {"cell_angstrom": [10.5, 10.5, 29.0], "elements": "O O O Si O Si O Si O O O Si Si O Si O Si O O Si O O O Si Si O O O Si Si O Si O Si O Si O Si O Si O O Si O Si O O O O Si O O O O O O O O O O Si O Si O Si O O O O O Si O Hf Hf O Hf O O O O O O Hf O Hf Hf O Hf O Hf O O O O O Hf Hf Hf O O Hf O Hf O O O O Hf Hf O O O Hf O O O Hf O O Hf O O O Hf O O O O O O Hf O Hf O O O Hf O O Hf O O Hf O O O O Zr O O Zr Zr O O O O O Sc O O Sc Zr O O Sc Sc", "tags": "1110100110100011111010010000001110010101011001001011010100111100100011102221121221221211112211121112121211212121221211222122212121112122121212211111111111111111111111", "positions_angstrom": [[2.663, 5.728, 10.055], [6.987, 10.183, 14.884], [4.567, 0.887, 10.025], [3.048, 6.274, 8.584], [5.826, 6.108, 10.129], [3.704, 4.766, 6.119], [3.866, 1.414, 7.63], [4.782, 2.19, 11.043], [9.399, 8.8, 14.014], [5.513, 8.206, 5.505], [6.622, 4.82, 12.344], [8.765, 9.824, 6.437], [5.03, 0.634, 8.446], [2.208, 0.648, 5.681], [0.715, 9.108, 11.261], [5.374, 9.884, 12.392], [5.668, 7.403, 9.133], [0.05, 10.247, 12.195], [8.879, 1.784, 9.804], [8.962, 6.721, 6.628], [3.899, 7.924, 15.925], [8.94, 5.704, 7.908], [10.147, 10.12, 5.593], [0.378, 7.843, 13.905], [7.987, 1.631, 8.424], [7.657, 6.452, 5.658], [0.04, 3.918, 9.065], [5.44, 9.821, 7.555], [5.764, 9.775, 5.948], [8.961, 4.293, 8.705], [1.354, 8.651, 14.868], [6.43, 8.951, 11.682], [0.892, 1.31, 9.175], [3.611, 1.467, 6.029], [2.461, 5.691, 5.516], [5.738, 6.073, 11.742], [8.666, 0.412, 7.627], [9.785, 2.37, 12.735], [1.766, 6.825, 7.763], [0.965, 10.186, 9.223], [6.324, 6.992, 7.702], [8.136, 4.502, 10.09], [3.091, 4.774, 11.298], [6.371, 1.542, 8.497], [6.106, 6.777, 6.096], [9.078, 1.071, 13.534], [8.414, 3.063, 7.775], [5.112, 5.533, 5.693], [2.019, 9.692, 10.422], [1.471, 6.856, 6.154], [6.22, 8.659, 10.038], [10.284, 9.221, 9.887], [4.819, 0.511, 5.353], [3.744, 3.406, 10.671], [8.879, 8.308, 7.033], [6.312, 2.742, 10.774], [3.632, 4.993, 7.74], [3.628, 3.132, 5.707], [0.8, 7.864, 12.276], [0.225, 2.404, 11.425], [9.12, 10.036, 12.938], [6.322, 7.437, 12.344], [1.202, 9.896, 6.099], [1.726, 8.403, 5.62], [7.41, 3.757, 11.326], [1.096, 9.805, 7.704], [4.09, 7.516, 8.783], [7.354, 10.024, 5.62], [4.728, 2.066, 12.664], [1.946, 4.563, 12.361], [10.434, 2.407, 9.845], [10.402, 6.494, 5.887], [4.12, 9.405, 23.213], [9.377, 9.4, 23.225], [5.267, 0.652, 23.647], [8.197, 9.368, 19.478], [9.407, 0.623, 19.681], [0.341, 2.4, 21.829], [4.268, 2.372, 17.631], [5.592, 5.904, 21.828], [5.263, 4.155, 23.642], [7.096, 7.662, 20.034], [4.116, 5.902, 23.213], [8.123, 2.4, 21.642], [2.986, 9.355, 19.487], [1.458, 0.652, 22.111], [9.478, 5.601, 17.838], [3.05, 6.017, 19.436], [4.176, 9.758, 17.72], [8.023, 5.75, 16.285], [0.344, 9.402, 21.83], [8.118, 5.904, 21.642], [9.679, 2.365, 17.828], [4.263, 4.131, 19.63], [6.938, 4.166, 19.932], [1.453, 7.651, 22.107], [2.66, 2.248, 16.209], [3.16, 2.452, 19.594], [9.488, 4.077, 19.782], [2.827, 0.657, 23.586], [0.14, 7.581, 17.798], [0.02, 7.646, 23.64], [5.643, 4.197, 18.1], [5.262, 7.652, 23.644], [0.311, 6.285, 14.257], [6.819, 2.39, 18.057], [8.081, 0.652, 23.604], [5.6, 0.69, 18.302], [4.117, 2.402, 23.215], [1.657, 0.54, 19.904], [2.866, 5.899, 21.624], [9.511, 7.672, 19.408], [1.454, 4.15, 22.108], [2.872, 9.413, 21.626], [1.764, 2.376, 18.17], [5.598, 9.405, 21.834], [8.303, 2.401, 19.496], [9.349, 7.41, 16.241], [2.823, 4.153, 23.582], [9.375, 2.398, 23.225], [0.338, 5.899, 21.825], [6.776, 7.467, 15.986], [8.078, 7.653, 23.599], [6.708, 4.153, 22.124], [0.02, 4.149, 23.643], [9.451, 9.608, 17.622], [2.87, 2.4, 21.624], [6.898, 0.583, 19.935], [2.824, 7.654, 23.576], [1.549, 9.232, 17.876], [8.267, 5.89, 19.589], [0.99, 0.976, 16.235], [9.372, 5.898, 23.224], [6.96, 5.819, 18.037], [8.077, 4.151, 23.598], [8.127, 9.41, 21.643], [0.386, 0.601, 18.23], [0.024, 0.649, 23.646], [1.795, 7.686, 20.014], [6.712, 0.653, 22.128], [4.248, 0.724, 19.775], [5.597, 2.402, 21.835], [6.707, 7.653, 22.125], [4.311, 5.78, 17.776], [8.457, 3.199, 12.384], [1.004, 3.746, 16.212], [1.744, 4.198, 19.952], [5.118, 7.67, 17.338], [6.827, 9.491, 17.831], [6.059, 4.718, 15.94], [0.469, 4.168, 18.313], [5.288, 3.776, 14.329], [0.191, 2.992, 13.897], [8.7, 4.093, 15.546], [3.326, 3.688, 14.908], [4.232, 7.734, 19.328], [7.936, 9.572, 11.942], [5.295, 0.538, 14.023], [3.561, 0.659, 15.259], [5.966, 2.198, 14.965], [9.874, 2.58, 15.73], [8.004, 9.054, 16.03], [4.261, 5.588, 12.209], [1.508, 6.021, 18.033], [2.69, 9.476, 16.015], [1.383, 4.631, 14.211]]}, "structure_after_r2SCAN": {"cell_angstrom": [10.5, 10.5, 29.0], "elements": "O O O Si O Si O Si O O O Si Si O Si O Si O O Si O O O Si Si O O O Si Si O Si O Si O Si O Si O Si O O Si O Si O O O O Si O O O O O O O O O O Si O Si O Si O O O O O Si O Hf Hf O Hf O O O O O O Hf O Hf Hf O Hf O Hf O O O O O Hf Hf Hf O O Hf O Hf O O O O Hf Hf O O O Hf O O O Hf O O Hf O O O Hf O O O O O O Hf O Hf O O O Hf O O Hf O O Hf O O O O Zr O O Zr Zr O O O O O Sc O O Sc Zr O O Sc Sc", "tags": "1110100110100011111010010000001110010101011001001011010100111100100011102221121221221211112211121112121211212121221211222122212121112122121212211111111111111111111111", "positions_angstrom": [[2.652, 5.726, 10.049], [6.91, 10.051, 14.696], [4.554, 0.863, 10.012], [3.048, 6.274, 8.584], [5.789, 6.062, 10.118], [3.704, 4.766, 6.119], [3.866, 1.414, 7.63], [4.761, 2.176, 11.004], [9.232, 8.683, 13.937], [5.513, 8.206, 5.505], [6.621, 4.788, 12.323], [8.765, 9.824, 6.437], [5.03, 0.634, 8.446], [2.208, 0.648, 5.681], [0.552, 9.098, 11.224], [5.21, 9.777, 12.297], [5.661, 7.364, 9.13], [-0.087, 10.201, 12.218], [8.876, 1.78, 9.799], [8.962, 6.721, 6.628], [3.758, 7.689, 15.745], [8.94, 5.704, 7.908], [10.147, 10.12, 5.593], [0.164, 7.667, 13.773], [7.987, 1.631, 8.424], [7.657, 6.452, 5.658], [0.04, 3.918, 9.065], [5.44, 9.821, 7.555], [5.764, 9.775, 5.948], [8.961, 4.293, 8.705], [1.175, 8.391, 14.761], [6.348, 8.904, 11.648], [0.887, 1.318, 9.119], [3.611, 1.467, 6.029], [2.461, 5.691, 5.516], [5.715, 6.024, 11.734], [8.666, 0.412, 7.627], [9.76, 2.274, 12.665], [1.766, 6.825, 7.763], [0.908, 10.197, 9.212], [6.324, 6.992, 7.702], [8.12, 4.5, 10.075], [3.063, 4.749, 11.276], [6.371, 1.542, 8.497], [6.106, 6.777, 6.096], [8.977, 1.04, 13.538], [8.414, 3.063, 7.775], [5.112, 5.533, 5.693], [1.898, 9.671, 10.447], [1.471, 6.856, 6.154], [6.221, 8.62, 10.008], [10.162, 9.3, 9.838], [4.819, 0.511, 5.353], [3.722, 3.387, 10.64], [8.879, 8.308, 7.033], [6.293, 2.725, 10.766], [3.632, 4.993, 7.74], [3.628, 3.132, 5.707], [0.558, 7.785, 12.146], [0.235, 2.327, 11.384], [8.97, 9.993, 12.949], [6.298, 7.394, 12.324], [1.202, 9.896, 6.099], [1.726, 8.403, 5.62], [7.402, 3.739, 11.303], [1.096, 9.805, 7.704], [4.09, 7.516, 8.783], [7.354, 10.024, 5.62], [4.694, 2.011, 12.616], [1.905, 4.526, 12.32], [10.433, 2.4, 9.812], [10.402, 6.494, 5.887], [3.951, 9.187, 23.018], [9.208, 9.182, 23.031], [5.098, 0.434, 23.452], [8.02, 9.158, 19.292], [9.238, 0.418, 19.51], [0.172, 2.182, 21.634], [4.076, 2.162, 17.466], [5.424, 5.686, 21.634], [5.094, 3.937, 23.448], [6.923, 7.452, 19.836], [3.947, 5.683, 23.018], [7.954, 2.182, 21.448], [2.822, 9.14, 19.297], [1.289, 0.434, 21.916], [9.309, 5.397, 17.66], [2.881, 5.799, 19.247], [4.008, 9.54, 17.53], [7.871, 5.551, 16.096], [0.175, 9.184, 21.635], [7.949, 5.686, 21.447], [9.495, 2.15, 17.65], [4.1, 3.918, 19.458], [6.765, 3.965, 19.736], [1.284, 7.433, 21.912], [2.472, 2.047, 16.048], [2.992, 2.237, 19.406], [9.313, 3.859, 19.607], [2.658, 0.439, 23.391], [-0.013, 7.378, 17.63], [-0.149, 7.428, 23.446], [5.483, 3.992, 17.942], [5.094, 7.434, 23.449], [0.047, 6.098, 14.052], [6.635, 2.18, 17.886], [7.912, 0.434, 23.409], [5.421, 0.48, 18.113], [3.948, 2.183, 23.02], [1.489, 0.318, 19.717], [2.697, 5.68, 21.429], [9.34, 7.47, 19.224], [1.285, 3.932, 21.913], [2.703, 9.195, 21.431], [1.58, 2.145, 18.0], [5.429, 9.187, 21.639], [8.133, 2.19, 19.309], [9.194, 7.218, 16.076], [2.654, 3.935, 23.387], [9.206, 2.18, 23.03], [0.169, 5.681, 21.63], [6.626, 7.288, 15.795], [7.909, 7.435, 23.404], [6.539, 3.935, 21.93], [-0.149, 3.931, 23.448], [9.28, 9.412, 17.45], [2.701, 2.182, 21.43], [6.724, 0.366, 19.741], [2.655, 7.436, 23.381], [1.386, 9.026, 17.689], [8.1, 5.693, 19.398], [0.796, 0.789, 16.055], [9.203, 5.68, 23.029], [6.786, 5.635, 17.852], [7.908, 3.933, 23.404], [7.958, 9.192, 21.448], [0.209, 0.391, 18.058], [-0.145, 0.431, 23.451], [1.619, 7.475, 19.814], [6.543, 0.435, 21.933], [4.081, 0.506, 19.59], [5.428, 2.184, 21.64], [6.538, 7.435, 21.93], [4.138, 5.558, 17.598], [8.469, 3.151, 12.32], [0.835, 3.575, 16.098], [1.579, 3.985, 19.759], [4.975, 7.432, 17.162], [6.654, 9.283, 17.645], [5.925, 4.574, 15.776], [0.289, 3.962, 18.136], [5.104, 3.585, 14.241], [0.19, 2.834, 13.828], [8.549, 3.891, 15.367], [3.153, 3.53, 14.811], [4.06, 7.516, 19.14], [7.819, 9.596, 11.899], [5.149, 0.389, 13.949], [3.376, 0.453, 15.099], [5.7, 2.014, 15.007], [9.7, 2.359, 15.573], [7.857, 8.856, 15.868], [4.243, 5.522, 12.199], [1.339, 5.815, 17.848], [2.549, 9.247, 15.853], [1.261, 4.523, 14.156]]}, "run_times": ["melt and quench of 2 cells with the learned potential PET-MAD, 64 runs (166 atoms): 2,042 to 5,586 s each on 4 vCPUs (AMD EPYC, Intel Xeon).", "r²SCAN relaxation, 128 runs (166 atoms): 121 to 901 s each on 16 vCPUs (AMD EPYC, Intel Xeon).", "HSE06 single point, 4 runs (166 atoms): 577 to 1,641 s each on 16 vCPUs (AMD EPYC, Intel Xeon)."]}